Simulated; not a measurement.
{"formula": "Na3Y3NpTe8", "space_group": "R-3m", "property": "effective masses", "method": {"name": "r²SCAN+rVV10 without spin–orbit coupling or phonons, as the bare bands' conductivity masses, averaged over each edge's carriers at 300 K", "program": "The DFT code and BoltzTraP2 26.3.1", "known_error": "We have no test on magnets or on bands as narrow as its electrons', whose masses depend strongly on the functional, and whose real carriers often hop as small polarons."}, "notes": ["A carrier's mass is the harmonic mean over directions.", "The distance to the next band is the least at one k-point, among the states within 0.1 eV of the edge.", "A density-of-states mass is that of one band with both spins which would hold as many carriers.", "Spin–orbit coupling splits a degenerate valence top, and can make the holes' density-of-states mass lighter.", "The moments are held in their order, which a real crystal may have lost at 300 K. Another order, even of nearly the same energy, can halve or double a heavy mass.", "Values are capped at 50 mₑ. A heavier mass is only rough, and the interpolation's noise can make it far too light.", "In reality an actinide's 5f bands are much changed by spin–orbit coupling and by correlation, which are left out, so the figures for any edge that is made of them are only a rough guide.", "Coordinates of k are in the reciprocal axes of the conventional cell.", "The remaining notes are on the crystal's structure and ground state.", "A partly filled 5f shell has several states in r²SCAN, and a calculation can end in one that is up to 0.1 eV per atom above the lowest, with another gap and another ranking of the magnetic orders.", "The ground state's moments on neptunium are the spins alone, without the orbital moments that spin–orbit coupling brings. The real moments on neptunium, and their order, may be quite different, or they may vanish.", "With moments on an open 5f shell, the gap in r²SCAN+rVV10 was typically one to two thirds of HSE06's in our tests, both without spin–orbit coupling, which may narrow them.", "With spin–orbit coupling a gap in r²SCAN+rVV10 is usually too narrow, so it needn't be nearer the real one than the gap without.", "r²SCAN+rVV10 can choose the wrong magnetic order, or give one to a crystal that really has none."], "caution": "Some of these results are doubtful; see the notes after them.", "structure": {"cell": {"a": 8.777, "c": 22.244}, "sites": [["Na", "9d", 0.5, 0, 0.5], ["Y", "9e", 0.5, 0, 0], ["Np", "3a", 0, 0, 0], ["Te", "6c", 0, 0, 0.2544], ["Te", "18h", 0.1667, 0.8333, 0.0783]], "relaxed_in": "r²SCAN+rVV10", "starting_structure": "a calculated one from the Alexandria database"}, "values": {"electron_mass_mₑ": 3.7, "electron_masses_by_direction_mₑ": {"in the ab plane": 2.5, "along c": "over 50"}, "electron_density_of_states_mass_mₑ": 6.7, "effective_density_of_conduction_states_at_300_K_per_cm3": 4.3e+20, "conduction_bottom_at": "zone-boundary point k = (0, 0.5, 1)", "distance_to_the_next_conduction_band_of_its_spin_eV": 0.0, "distance_to_the_conduction_bottom_of_the_other_spin_eV": 0.91, "hole_mass_mₑ": 0.76, "hole_masses_by_direction_mₑ": {"in the ab plane": 0.55, "along c": 3.3}, "hole_density_of_states_mass_mₑ": 1.0, "effective_density_of_valence_states_at_300_K_per_cm3": 2.6e+19, "valence_top_at": "Γ", "distance_to_the_next_valence_band_of_its_spin_eV": 0.0, "distance_to_the_valence_top_of_the_other_spin_eV": 0.18}, "ground_state": {"method": "r²SCAN+rVV10", "program": "dft", "energy_above_hull_meV_per_atom": 41, "magnetic_order": "ferromagnetic", "kind_of_order_is_decided_in_this_method": false}, "notes_on_the_results": {"notes": ["Electrons, whose edge lies at the zone-boundary point k = (0, 0.5, 1): 2.49 mₑ in the ab plane and 68 along c, with a harmonic mean of 3.67. Their density-of-states mass, that of one band with both spins which would hold as many carriers as all their valleys do, is 6.67 mₑ. At the edge's own wavevector, the next band of its spin lies 0.24 eV higher. Among the states within 0.1 eV of the edge, that vertical distance falls to zero. The other spin's edge lies about 0.91 eV higher.", "Two bands of one spin meet at the valence top, to within 5 meV.", "HSE06 puts the conduction bottom at zone-boundary point k = (0, 0, 1.5), so the electrons' masses may differ from these.", "The remaining notes are on the crystal's structure and ground state.", "The magnetic order is undecided, since the states that were compared may fill their orbitals differently."]}, "run_times": {"this_property": ["r²SCAN+rVV10 single point with band energies, 6 runs (15 atoms, 108 k-points, spin-polarised): from 74 s (bands at 19 k-points) to 5.5 min (bands at 320 k-points) on 16 vCPUs (Intel Xeon), summing to 18 min.", "BoltzTraP2, band interpolation and Boltzmann transport (15 atoms, 10 bands, 595 irreducible k-points): 11 s on 4 vCPUs (AMD EPYC).", "Together these used 4.7 vCPU-hours."]}}